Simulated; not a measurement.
{"formula": "RbCeO(AsO4)", "space_group": "C2/c", "property": "relaxed structure and formation energy", "method": {"name": "r²SCAN", "program": "dft", "known_error": "On oxides and halides in our tests, it missed measured formation enthalpies by 0.07 eV per atom and volumes by 1% on average. Its competing phases and elements may have used any of our builds. Put on one zero, their energies agreed within 0.13 meV per atom in nine of ten, but about one magnetic run in fifty ended in another state."}, "notes": ["A learned potential took the relaxation's first steps, and DFT finished it. No distortion of lower symmetry was looked for, except any that an order of spins or orbitals brings, so the crystal may be unstable against one.", "The hull is built from a list of measured and predicted phases of these elements, in the same method. Most of those were relaxed by a learned potential and then loosely by DFT, which in a few left the potential's cell as it was.", "A label such as O1 counts that element's sites, in the structure's order.", "The formation energy is relative to bcc Rb, fcc Ce, black As (not its usual form) and O₂ molecules.", "Our list of phases has no other structure of this formula, so none was compared.", "The gap in r²SCAN is typically 20 to 30% too narrow, by our tests."], "structure": {"cell": {"a": 7.494, "b": 10.059, "c": 7.986, "beta": 114.49}, "sites": [["Rb", "4e", 0, 0.3351, 0.25], ["Ce", "4a", 0, 0, 0], ["As", "4e", 0, 0.6876, 0.25], ["O", "4e", 0, 0.0617, 0.25], ["O", "8f", 0.0847, 0.2149, 0.625], ["O", "8f", 0.1808, 0.4125, 0.8933]], "relaxed_in": "r²SCAN", "before_relaxation": {"source": "a calculated one from the Alexandria database", "space_group": "C2/c", "cell": {"a": 7.606, "b": 10.148, "c": 8.083, "beta": 114.56}, "sites": [["Rb", "4e", 0, 0.3334, 0.25], ["Ce", "4a", 0, 0, 0], ["As", "4e", 0, 0.6866, 0.25], ["O", "4e", 0, 0.0591, 0.25], ["O", "8f", 0.0823, 0.2149, 0.6219], ["O", "8f", 0.1826, 0.4151, 0.8916]]}}, "values": {"formation_energy_eV_per_atom": -2.419, "energy_above_hull_meV_per_atom": 16, "cohesive_energy_eV_per_atom": 5.14, "band_gap_eV": 2.27, "gap_is_direct": true, "least_direct_gap_eV": 2.27, "density_g_per_cm3": 4.61, "volume_Å3_per_atom": 17.12, "magnetic_order": "none", "dimensions_of_bonding": 3, "is_polar": false, "nearest_neighbours_Å": {"As–O": 1.7, "Ce–O": 2.09, "Rb–O": 2.75}, "neighbours": {"Rb": "9 O (7 at 2.75 to 3.04 and 2 at 3.71 Å) [2 more O at 3.94 Å]", "Ce": "6 O (2 at 2.09, 2 at 2.35 and 2 at 2.36 Å, the nearest two 180° apart) [CeO₆ octahedron, uneven bonds, angles 82 to 98°]", "As": "4 O at 1.70 Å [AsO₄ tetrahedron]", "O1": "2 Ce at 2.09 Å (145° apart) and 1 Rb at 2.75 Å", "O2": "1 As at 1.70 Å, 1 Ce at 2.36 Å and 2 Rb at 2.89 and 3.04 Å", "O3": "1 As at 1.70 Å, 1 Ce at 2.35 Å and 2 Rb at 2.88 and 3.71 Å"}, "shortest_distances_of_other_pairs_Å": {"Rb–As": 3.55, "Rb–Ce": 3.82, "Ce–Ce": 3.99}, "lowest_mixture_of_other_formulas": [{"formula": "RbAsO3", "space_group": "P2_1/c", "share_of_atoms": 0.625, "formation_energy_eV_per_atom": -1.665, "structure_is_from": "Alexandria"}, {"formula": "CeO2", "space_group": "Fm-3m", "share_of_atoms": 0.375, "formation_energy_eV_per_atom": -3.718, "structure_is_from": "the Materials Project"}], "energy_above_that_mixture_meV_per_atom": 16}, "notes_on_the_results": {"notes": ["Through its 6 O, Ce shares corners with 2 Ce (Ce–O–Ce 145°) and 4 As. Through its 4 O, As shares corners with 4 Ce. That count leaves out Rb.", "No moments survive from a start with parallel spins.", "The band gap is direct, at the zone-boundary point k = (0.5, 0.5, 0). Here k is in the reciprocal axes of the conventional cell."]}, "run_times": {"relaxation_and_ground_state": ["The learned potential PET-MAD, first guess at the structure, which DFT may not use (16 atoms): 11 s on 4 vCPUs (Intel Xeon).", "r²SCAN single point (16 atoms, 36 k-points, spin-polarised): 16 s on 4 vCPUs (Intel Xeon).", "r²SCAN single point (16 atoms, 160 k-points): 10 s on 16 vCPUs (Intel Xeon).", "r²SCAN relaxation (16 atoms, 36 k-points, 5 steps): 8 s on 16 vCPUs (Intel Xeon).", "r²SCAN single point with band energies, 2 runs (16 atoms, 36 k-points): 7 s (bands at 52 k-points) and 10 s (bands at 83 k-points) on 16 vCPUs (Intel Xeon).", "Together these used 11 vCPU-minutes."]}}